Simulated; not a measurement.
{"formula": "CdO", "space_group": "P6_3/mmc", "property": "relaxed structure and formation energy", "method": {"name": "r²SCAN", "program": "dft", "known_error": "On oxides and halides in our tests, it missed measured formation enthalpies by 0.07 eV per atom and volumes by 1% on average. Its competing phases and elements may have used one too. Put on one zero, their energies agreed within 0.13 meV per atom in nine of ten, but about one magnetic run in fifty ended in another state."}, "notes": ["A learned potential took the relaxation's first steps, and DFT finished it. No distortion of lower symmetry was looked for, except any that an order of spins or orbitals brings, so the crystal may be unstable against one.", "The hull is built from a list of measured and predicted phases of these elements, in the same method. Most of those were relaxed by a learned potential and then loosely by DFT, which in a few left the potential's cell as it was.", "The formation energy is relative to hcp Cd and O₂ molecules.", "The gap of an oxide of Zn, Cd, In or tetravalent Sn in r²SCAN is often half the real one."], "caution": "Some of these results are doubtful; see the notes after them.", "structure": {"cell": {"a": 3.866, "c": 4.733}, "sites": [["Cd", "2c", "1/3", "2/3", 0.25], ["O", "2d", "1/3", "2/3", 0.75]], "relaxed_in": "r²SCAN", "before_relaxation": {"source": "a calculated one from the Open Quantum Materials Database", "space_group": "P6_3/mmc", "cell": {"a": 3.881, "c": 4.757}, "sites": [["Cd", "2c", "1/3", "2/3", 0.25], ["O", "2d", "1/3", "2/3", 0.75]]}}, "values": {"formation_energy_eV_per_atom": -1.208, "energy_above_hull_meV_per_atom": 48, "cohesive_energy_eV_per_atom": 3.16, "band_gap_eV": 0.17, "gap_is_direct": false, "least_direct_gap_eV": 0.46, "density_g_per_cm3": 6.96, "volume_Å3_per_atom": 15.32, "magnetic_order": "none", "dimensions_of_bonding": 3, "is_polar": false, "nearest_neighbours_Å": {"Cd–O": 2.23}, "neighbours": {"Cd": "5 O (3 at 2.23 and 2 at 2.37 Å) [CdO₅ trigonal bipyramid]", "O": "5 Cd (3 at 2.23 and 2 at 2.37 Å)"}, "shortest_distances_of_other_pairs_Å": {"Cd–Cd": 3.25}, "lowest_mixture_of_other_formulas": [{"formula": "Cd4O3", "space_group": "R-3m", "share_of_atoms": 0.7, "formation_energy_eV_per_atom": -1.024, "structure_is_from": "Alexandria"}, {"formula": "CdO2", "space_group": "Pa-3", "share_of_atoms": 0.3, "formation_energy_eV_per_atom": -0.67, "structure_is_from": "the Materials Project"}], "energy_above_that_mixture_meV_per_atom": -290}, "measured": ["Measured on CdO (Fm-3m): cohesive energy 3.21 eV per atom.", "Measured on CdO (Fm-3m): cohesive energy 148 kcal/mol.", "Measured on CdO (rocksalt, Fm-3m): cohesive energy 3.2 eV per atom.", "Measured on CdO (monteponite, Fm-3m): density 8.2386 g/cm³ (X-ray).", "Measured on CdO (cubic, Fm-3m): density 8150 kg/m³ (298 K).", "Measured on CdO (rock-salt, Fm-3m): density 8.15 g/cm³.", "Measured on CdO (monteponite, Fm-3m): formation enthalpy -258.2 kJ/mol.", "Measured on CdO (cubic, Fm-3m): formation enthalpy -60.86 kcal/mol (298 K).", "Measured on CdO (Fm-3m): optical gap 2.5 eV (direct).", "Measured on CdO (Fm-3m): optical gap 2.1 eV (mostly optical gaps, may exceed electronic gap).", "Measured on CdO (Fm-3m): smallest direct gap 2.29 eV (polycrystal, Burstein-shifted, degenerate n-type, 0.9-1.6e20 electrons per cm3, photocurrent quantum-yield spectra).", "Measured on CdO (rock salt, Fm-3m): smallest direct gap 2.3 eV.", "Measured on CdO (Fm-3m): volume 12.95 Å³/atom (diffraction).", "Measured on CdO (Fm-3m): volume 12.94 Å³/atom (diffraction)."], "notes_on_the_results": {"notes": ["With a gap as narrow as this crystal's, r²SCAN can put the wrong valley lowest, as it does in Ge.", "The crystal lies 48 meV per atom above another structure of this formula, a measured one (COD 9006671) in space group Fm-3m. That structure has a formation energy of −1.257 eV per atom and 13.0 Å³ per atom, and is listed with 2 atoms in its primitive cell. On its own mesh of k-points, that structure's gap is 0.1 eV in r²SCAN (a full calculation, which looks between those k-points, may find it up to 1 eV narrower, or closed).", "No moments survive from a start with parallel spins.", "The band gap is indirect, from H to Γ. The least direct gap lies at Γ."]}, "run_times": {"relaxation_and_ground_state": ["The learned potential PET-MAD, first guess at the structure, which DFT may not use (4 atoms): 10 s on 4 vCPUs (Intel Xeon).", "r²SCAN single point, 4 runs (4 atoms): from 3 s (294 k-points, light settings) to 6 s (180 k-points, spin-polarised) on 4 vCPUs (AMD EPYC), summing to 17 s.", "r²SCAN relaxation (4 atoms, 384 k-points, 4 steps): 7 s on 4 vCPUs (AMD EPYC).", "r²SCAN single point with band energies, 2 runs (4 atoms, 448 k-points): 3 s (bands at 18 k-points) and 6 s (bands at 163 k-points) on 4 vCPUs (AMD EPYC).", "Together these used 2.9 vCPU-minutes."]}}